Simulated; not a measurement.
{"formula": "TmPO4", "space_group": "I4_1/amd", "property": "Seebeck coefficient against doping and temperature", "of": {"carriers": "holes"}, "method": {"name": "Boltzmann equation at a constant relaxation time, on HSE06's bands without spin–orbit coupling, as our own script fitted them to its levels and r²SCAN's", "program": "Our DFT code and BoltzTraP2 26.3.1", "known_error": "In our only tests with gaps over 1 eV in r²SCAN, on three oxides and TiCoSb, whose gaps reach 2.2 eV, it fell short of all 14 measured coefficients, typically by a third. Those tests were with spin–orbit coupling."}, "notes": ["BoltzTraP2 interpolated the bands from 152 k-points that symmetry leaves distinct, and misses further points near the edges by about 4 meV.", "Each mass is that of one parabolic band with as many holes and the same conductivity or Seebeck coefficient.", "The values without an axis are for grains of all orientations side by side.", "While one sign of carrier conducts, the coefficient depends on how the relaxation time changes with energy, and not on its length. The second set of values has scattering in proportion to the density of states, which in doped crystals missed measurements by more, nearly always falling short, and sometimes had the wrong sign.", "Doping only moves the Fermi level in the static crystal's bands, which is crude at 10²¹ per cm³. Phonon drag and polarons are left out, and whether the crystal can be so doped or so heated isn't calculated.", "The remaining notes are on the crystal's structure and ground state.", "Tm is calculated as trivalent, with its 4f electrons held in the core, so their moment and levels are left out. Its PAW file is pslibrary's, regenerated with an added f projector that was set by agreement with VASP.", "Tm's empty 4f level may really lie below the conduction band, and narrow the gap.", "The gap in r²SCAN is usually too narrow, unless a real 4f level lies inside it."], "caution": "Some of these results are doubtful; see the notes after them.", "values": {"net_doping_per_cm3": [1e+18, 1e+19, 1e+20, 1e+21], "seebeck_coefficient_microvolt_per_K": {"300 K": [665, 468, 274, 128], "600 K": [800, 602, 406, 228], "900 K": [863, 665, 467, 275]}, "seebeck_coefficient_with_scattering_by_density_of_states_microvolt_per_K": {"300 K": [608, 410, 216, 51], "600 K": [704, 506, 310, 134], "900 K": [777, 579, 382, 199]}, "seebeck_coefficient_by_axis_microvolt_per_K": {"a": {"300 K": [659, 461, 267, 120], "600 K": [784, 586, 390, 213], "900 K": [848, 650, 452, 261]}, "c": {"300 K": [716, 518, 323, 170], "600 K": [863, 665, 468, 278], "900 K": [908, 710, 512, 314]}}, "conductivity_over_relaxation_time_1e18_per_ohm_m_s": {"300 K": [0.01, 0.1, 0.99, 9.4], "600 K": [0.0094, 0.094, 0.94, 9.2], "900 K": [0.009, 0.09, 0.9, 8.9]}, "conductivity_over_relaxation_time_by_axis_1e18_per_ohm_m_s": {"a": {"300 K": [0.013, 0.13, 1.3, 12], "600 K": [0.011, 0.11, 1.1, 11], "900 K": [0.01, 0.1, 1.0, 9.7]}, "c": {"300 K": [0.0036, 0.036, 0.37, 4.8], "600 K": [0.0055, 0.055, 0.56, 6.3], "900 K": [0.0068, 0.068, 0.68, 7.1]}}, "fermi_level_below_the_valence_band_top_eV": {"300 K": [-0.14, -0.08, -0.01, 0.08], "600 K": [-0.33, -0.22, -0.09, 0.04], "900 K": [-0.56, -0.38, -0.2, -0.01]}, "conductivity_mass_in_electron_masses": {"300 K": [2.8, 2.8, 2.8, 3.0], "600 K": [3.0, 3.0, 3.0, 3.0], "900 K": [3.1, 3.1, 3.1, 3.2]}, "seebeck_mass_in_electron_masses": {"300 K": [3.8, 3.8, 3.8, 4.9], "600 K": [5.4, 5.4, 5.4, 6.1], "900 K": [5.8, 5.8, 5.9, 6.0]}, "highest_power_factor_over_relaxation_time_1e10_W_per_m_K2_s": {"300 K": 15, "600 K": 48, "900 K": 67}, "doping_at_that_power_factor_per_cm3": {"300 K": 1e+21, "600 K": 1e+21, "900 K": 1e+21}, "seebeck_coefficient_at_that_power_factor_microvolt_per_K": {"300 K": 128, "600 K": 228, "900 K": 275}, "gap_of_these_bands_eV": 8.13}, "structure": {"origin_choice": 2, "cell": {"a": 6.803, "c": 5.947}, "sites": [["Tm", "4a", 0, 0.75, 0.125], ["P", "4b", 0, 0.25, 0.375], ["O", "16h", 0, 0.0735, 0.2129]], "relaxed_in": "r²SCAN", "starting_structure": "a measured one from the Crystallography Open Database"}, "ground_state": {"method": "r²SCAN", "program": "our DFT code", "energy_above_hull_meV_per_atom": 0, "magnetic_order_without_4f_moments": "none"}, "notes_on_the_results": {"notes": ["The bands are r²SCAN's, corrected by a fit to HSE06's own levels at 57 k-points. Near the edges the fit misses a point that is left out of it by about 1 meV, on average.", "The bands have a gap of 8.13 eV, against a gap of 6.99 eV in r²SCAN. The 4f electrons of Tm are held in the core. That leaves out their moments, which would scatter the carriers, and their levels, which may lie in the gap and trap them.", "Within 0.3 eV of their top, the valence bands have maxima at Γ (one valley), at a point near k = (0, 0, 0.43) (2 valleys, 0.15 eV lower) and at a point near k = (0.18, 0, 0.42) (2 valleys, 0.16 eV lower). Here k is in the reciprocal axes of the conventional cell. Valleys with a barrier of under 15 meV between them count as one.", "These bands leave out spin–orbit coupling, which our DFT code can't give with the PAW files that we made to hold 4f in the core. It would change the coefficient wherever it splits or moves a band's edge. In VASP's r²SCAN, the bands have a gap of 6.96 eV with it, and a gap of 6.97 eV without.", "The highest power factor is sought among the dopings of 10¹⁷ to 10²¹ per cm³ that give the coefficient the carriers' own sign, and leave the Fermi level within 0.5 eV of the gap. At 300, 600 and 900 K it is still rising at one of those limits.", "The remaining notes are on the crystal's structure and ground state.", "Learned potentials relaxed some other structures of this formula and put them higher, and DFT didn't calculate them, so one may still be lower."]}, "run_times": {"this_property": ["Our DFT code, r²SCAN single point with band energies, 3 runs (12 atoms, 4×4×4 k-mesh): from 5 s (bands at 9 k-points) to 7 s (bands at 36 k-points) on 4 vCPUs (Intel Xeon), summing to 18 s.", "Our DFT code, r²SCAN single point with band energies (12 atoms, 4×4×4 k-mesh, bands at 141 k-points): 5 s on 16 vCPUs (AMD EPYC).", "Gaussian-process model of a hybrid's correction to the bands, 3 runs: 1 to 2 s each on 4 vCPUs (AMD EPYC), summing to 4 s.", "Our DFT code, HSE06 single point with band energies, 2 runs (12 atoms, 32 k-points, light settings): 49 s (bands at 20 k-points) and 80 s (bands at 28 k-points) on 16 vCPUs (Intel Xeon).", "BoltzTraP2, band interpolation and Boltzmann transport (12 atoms, 10 bands, 152 irreducible k-points): 7 s on 4 vCPUs (AMD EPYC).", "BoltzTraP2, band interpolation and search for valleys (12 atoms, 10 bands, 152 irreducible k-points): 3 s on 4 vCPUs (AMD EPYC).", "Together these used 38 vCPU-minutes."]}}